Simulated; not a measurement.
{"formula": "Ca9In4", "space_group": "I4/m", "property": "electric field gradients and quadrupole couplings", "method": {"name": "r²SCAN", "program": "dft", "known_error": "In our tests on 74 crystals, none a known magnet or with a U, 83 quadrupole couplings lay typically 10% from the measured ones, but small ones can be far off, and in four salts with nearly degenerate d orbitals Fe's Mössbauer splittings were mostly 1.6 to 3 times too large."}, "notes": ["The gradients are for atoms at rest. Vzz is the tensor's principal value of largest size. A coupling is the size of eQVzz/h, for the isotope's tabulated quadrupole moment Q (Stone, IAEA, INDC(NDS)-0833, 2021). A site's number counts its element's sites in the structure's order.", "Spin–orbit coupling is left out, which can move the gradients at and beside In. In our tests it moved some heavy elements' by next to nothing, and Bi's in Bi₂Se₃ by over half.", "The gradients are those of the magnetic state, whose order, uneven filling of the orbitals or slight distortion can give a site a gradient or an asymmetry that the structure's symmetry forbids. Where it makes a site's atoms differ, the largest is given. An NQR line leaves out the hyperfine field of that order, which would split it."], "caution": "Some of these results are doubtful; see the notes after them.", "values": {"sites": {"Ca1": {"Vzz_1e21_V_per_m2": 2.45, "asymmetry": 0.0, "isotope": "43Ca", "quadrupole_coupling_size_MHz": 2.42, "highest_NQR_line_MHz": 0.519}, "Ca2": {"Vzz_1e21_V_per_m2": 2.28, "asymmetry": 0.04, "isotope": "43Ca", "quadrupole_coupling_size_MHz": 2.25, "highest_NQR_line_MHz": 0.482}, "Ca3": {"Vzz_1e21_V_per_m2": 0.74, "asymmetry": 0.06, "isotope": "43Ca", "quadrupole_coupling_size_MHz": 0.735, "highest_NQR_line_MHz": 0.157}, "In": {"Vzz_1e21_V_per_m2": -9.76, "asymmetry": 0.67, "Vzz_axis": "along c", "isotope": "115In", "quadrupole_coupling_size_MHz": 182, "highest_NQR_line_MHz": 29.2}}}, "structure": {"cell": {"a": 12.628, "c": 5.39}, "sites": [["Ca", "2a", 0, 0, 0], ["Ca", "8h", 0.1133, 0.3834, 0], ["Ca", "8h", 0.3117, 0.6058, 0], ["In", "8h", 0.095, 0.762, 0]], "relaxed_in": "r²SCAN", "starting_structure": "a guess, made by putting other elements into another crystal's structure, and relaxing or resizing it with learned potentials"}, "ground_state": {"method": "r²SCAN", "program": "dft", "energy_above_hull_meV_per_atom": 21, "magnetic_order": "ferromagnetic", "kind_of_order_is_decided_in_this_method": false}, "notes_on_the_results": {"notes": ["By Löwdin's projections, In's p orbital along the axis of Vzz holds 1.09 electrons, and the two across it 0.94 each on average. These counts move charge from anions to cations, so they compare only between sites with like neighbours, and to about 0.03 electron. In our tests an imbalance of under 0.2 electron followed the gradient poorly.", "At Ca1, Ca2 and Ca3, a coarser mesh of k-points may change the gradient by up to a quarter, or by 0.04 × 10²¹ V/m² where it is small.", "The remaining notes are on the crystal's structure and ground state.", "The magnetic order is undecided, since a rougher run with opposed spins, which are slight within the atomic spheres, ended near or below parallel spins and wasn't followed up. DFT often gives a metal weak moments that the real one lacks, so this one's may not be real."]}, "run_times": {"this_property": ["r²SCAN single point with electric field gradients, 2 runs (13 atoms, spin-polarised): 44 s (192 k-points) and 1.7 min (648 k-points) on 16 vCPUs (AMD EPYC).", "r²SCAN single point (13 atoms, 192 k-points, spin-polarised): 55 s on 16 vCPUs (AMD EPYC).", "Together these used 54 vCPU-minutes."]}}